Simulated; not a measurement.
{"formula": "Ta4Nb3Mo2", "space_group": "P-1", "property": "electric field gradients and quadrupole couplings", "method": {"name": "r²SCAN", "program": "dft", "known_error": "In our tests on 74 crystals, 83 quadrupole couplings of various elements lay typically 10% from the measured ones, and within 25% four times in five, though small ones can be far off."}, "notes": ["The gradients are for atoms at rest. Vzz is the tensor's principal value of largest size. A coupling is the size of eQVzz/h, for the isotope's tabulated quadrupole moment Q (Stone, IAEA, INDC(NDS)-0833, 2021). A site's number counts its element's sites in the structure's order.", "Spin–orbit coupling is left out, which can move the gradients at and beside Ta. In our tests it moved some heavy elements' by next to nothing, and Bi's in Bi₂Se₃ by over half."], "caution": "Some of these results are doubtful; see the notes after them.", "values": {"sites": {"Ta1": {"Vzz_1e21_V_per_m2": 6.17, "asymmetry": 0.38, "isotope": "181Ta", "quadrupole_coupling_size_MHz": 473, "highest_NQR_line_MHz": 99.8}, "Ta2": {"Vzz_1e21_V_per_m2": 6.85, "asymmetry": 0.42, "isotope": "181Ta", "quadrupole_coupling_size_MHz": 525, "highest_NQR_line_MHz": 110}, "Ta3": {"Vzz_1e21_V_per_m2": -2.86, "asymmetry": 0.66, "isotope": "181Ta", "quadrupole_coupling_size_MHz": 220, "highest_NQR_line_MHz": 44.9}, "Ta4": {"Vzz_1e21_V_per_m2": -5.65, "asymmetry": 0.5, "isotope": "181Ta", "quadrupole_coupling_size_MHz": 433, "highest_NQR_line_MHz": 90.5}, "Nb1": {"Vzz_1e21_V_per_m2": 2.72, "asymmetry": 0.46, "Vzz_axis": "towards a neighbouring Nb", "isotope": "93Nb", "quadrupole_coupling_size_MHz": 21.1, "highest_NQR_line_MHz": 3.45}, "Nb2": {"Vzz_1e21_V_per_m2": -1.7, "asymmetry": 0.75, "Vzz_axis": "at 77° to its shortest bond (to Ta)", "isotope": "93Nb", "quadrupole_coupling_size_MHz": 13.2, "highest_NQR_line_MHz": 2.09}, "Nb3": {"Vzz_1e21_V_per_m2": -2.12, "asymmetry": 0.37, "Vzz_axis": "along its bonds to Mo and Ta", "isotope": "93Nb", "quadrupole_coupling_size_MHz": 16.4, "highest_NQR_line_MHz": 2.7}, "Mo1": {"Vzz_1e21_V_per_m2": -0.89, "asymmetry": 0.19, "isotope": "95Mo", "quadrupole_coupling_size_MHz": 0.472, "highest_NQR_line_MHz": 0.14}, "Mo2": {"Vzz_1e21_V_per_m2": null}}}, "structure": {"cell": {"a": 5.576, "b": 7.403, "c": 8.419, "alpha": 76.09, "beta": 71.28, "gamma": 75.43}, "sites": [["Ta", "2i", 0.0806, 0.1608, 0.0648], ["Ta", "2i", 0.0834, 0.1759, 0.715], ["Ta", "2i", 0.2486, 0.4961, 0.8398], ["Ta", "2i", 0.4167, 0.8319, 0.6116], ["Nb", "2i", 0.2499, 0.5096, 0.4931], ["Nb", "2i", 0.4156, 0.8231, 0.9476], ["Nb", "2i", 0.4154, 0.8432, 0.2756], ["Mo", "2i", 0.0824, 0.1678, 0.388], ["Mo", "2i", 0.2472, 0.4978, 0.1679]], "relaxed_in": "r²SCAN", "starting_structure": "a calculated one from the Alexandria database"}, "ground_state": {"method": "r²SCAN", "program": "dft", "energy_above_hull_meV_per_atom": 40, "magnetic_order": "none"}, "notes_on_the_results": {"notes": ["In 10²¹ V/m², Vzz comes out as −0.41 (asymmetry 0.95) at Mo2. That isn't given as a value, since it changes much with the k-points.", "At Nb1, a coarser mesh of k-points changes the gradient by 11%.", "At Nb2, a coarser mesh of k-points changes the gradient by 11%.", "At Nb3, a coarser mesh of k-points changes the gradient by 11%.", "By Löwdin's projections, Nb1's d orbitals hold 4.37 electrons, and dxy + dx²−y² − (dxz + dyz)/2 − dz² is −0.04, with z along the axis of Vzz; Nb2's d orbitals hold 4.40 electrons, and dxy + dx²−y² − (dxz + dyz)/2 − dz² is +0.07, with z along the axis of Vzz; Nb3's d orbitals hold 4.41 electrons, and dxy + dx²−y² − (dxz + dyz)/2 − dz² is +0.06, with z along the axis of Vzz. These counts move charge from anions to cations, so they compare only between sites with like neighbours, and to about 0.03 electron. A positive imbalance makes Vzz more positive, but uneven p orbitals, which aren't counted, often outweigh it.", "At Ta1, Ta2, Ta3, Ta4 and Mo1, a coarser mesh of k-points may change the gradient by up to a quarter, or by 0.04 × 10²¹ V/m² where it is small.", "Where the asymmetry is near 1, Vzz's sign and axis say little."]}, "run_times": {"this_property": ["r²SCAN single point with electric field gradients, 2 runs (18 atoms): 74 s (270 k-points) and 1.8 min (672 k-points) on 16 vCPUs (Intel Xeon).", "r²SCAN single point (18 atoms, 270 k-points): 1.9 min on 16 vCPUs (Intel Xeon).", "Together these used 78 vCPU-minutes."]}}